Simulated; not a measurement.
{"formula": "Ti3V2Si3", "space_group": "P6_3/mcm", "property": "plasma frequency and Fermi velocity", "method": {"name": "r²SCAN", "program": "The DFT code and BoltzTraP2 26.3.1", "known_error": "In our tests on 28 metals, its plasma frequencies missed the measured ones by 13% in the median and were mostly too high, most of all in the magnets Fe and FeSn, at 1.7 and 2.6 times the measured."}, "notes": ["BoltzTraP2 interpolated the bands from 842 irreducible k-points. The sums over the Fermi surface are at 300 K, without spin–orbit coupling. The plasma frequency is Drude's, unscreened. All electrons are taken to have one mean free path λ, which isn't calculated. Correlations that make electrons heavier are left out.", "These are the figures of the magnetic order that is given, and can change much with that order."], "caution": "The crystal's structure or ground state is in some doubt; see the notes after the results.", "values": {"plasma_frequency_eV": 1.72, "rms_fermi_velocity_1e5_m_per_s": 2.01, "resistivity_times_mean_free_path_1e-16_ohm_m2": 36.8, "lowest_plasma_frequency_eV": 1.43, "highest_plasma_frequency_eV": 2.2, "resistivity_times_mean_free_path_along_best_axis_1e-16_ohm_m2": 23.9, "resistivity_times_mean_free_path_along_worst_axis_1e-16_ohm_m2": 50.4}, "structure": {"cell": {"a": 7.318, "c": 4.929}, "sites": [["Ti", "6g", 0.2461, 0, 0.25], ["V", "4d", "1/3", "2/3", 0], ["Si", "6g", 0.6016, 0, 0.25]], "relaxed_in": "r²SCAN", "starting_structure": "a calculated one from the Materials Project"}, "ground_state": {"method": "r²SCAN", "program": "dft", "energy_above_hull_meV_per_atom": 0, "magnetic_order": "antiferromagnetic"}, "notes_on_the_results": {"notes": ["The plasma frequency is 1.43 eV in the ab plane and 2.20 along c, with a root mean square of 1.72. On their own k-mesh, these sums have 0.40 states per eV and atom at the Fermi level.", "The resistivity times λ is 50.4 × 10⁻¹⁶ Ω m² in the ab plane and 23.9 along c, with a harmonic mean of 36.8.", "The remaining notes are on the crystal's structure and ground state.", "Only some starts reach its moments, and DFT often gives such a metal moments that the real one lacks, so this one's may not be real."]}, "run_times": {"this_property": ["r²SCAN single point with band energies, 8 runs (16 atoms, 490 k-points, spin-polarised): from 28 s (bands at 126 k-points) to 52 s (bands at 421 k-points) on 16 vCPUs (AMD EPYC), summing to 5.7 min.", "BoltzTraP2, band interpolation and Boltzmann transport, 4 runs (16 atoms, 16 bands): from 5 s (64 irreducible k-points) to 10 s (842 irreducible k-points) on 4 vCPUs (AMD EPYC), summing to 26 s.", "Together these used 93 vCPU-minutes."]}}